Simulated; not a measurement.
{"formula": "In6SnBi2", "space_group": "Amm2", "property": "plasma frequency and Fermi velocity", "method": {"name": "r²SCAN+rVV10", "program": "The DFT code and BoltzTraP2 26.3.1", "known_error": "In our tests on 28 metals, its plasma frequencies missed the measured ones by 13% in the median and were mostly too high, most of all in the magnets Fe and FeSn, at 1.7 and 2.6 times the measured."}, "notes": ["BoltzTraP2 interpolated the bands from 902 irreducible k-points. The sums over the Fermi surface are at 300 K, without spin–orbit coupling. The plasma frequency is Drude's, unscreened. All electrons are taken to have one mean free path λ, which isn't calculated. Correlations that make electrons heavier are left out."], "structure": {"cell": {"a": 4.437, "b": 15.881, "c": 7.398}, "sites": [["In", "2a", 0, 0, 0], ["In", "2b", 0.5, 0, 0.3075], ["In", "4d", 0, 0.206, 0.4079], ["In", "4e", 0.5, 0.131, 0.6841], ["Sn", "2a", 0, 0, 0.5868], ["Bi", "4e", 0.5, 0.1661, 0.0925]], "relaxed_in": "r²SCAN+rVV10", "starting_structure": "a calculated one from the Alexandria database"}, "values": {"plasma_frequency_eV": 4.79, "rms_fermi_velocity_1e5_m_per_s": 7.86, "resistivity_times_mean_free_path_1e-16_ohm_m2": 18.1, "lowest_plasma_frequency_eV": 4.59, "highest_plasma_frequency_eV": 4.9, "resistivity_times_mean_free_path_along_best_axis_1e-16_ohm_m2": 16.9, "resistivity_times_mean_free_path_along_worst_axis_1e-16_ohm_m2": 19.9}, "ground_state": {"method": "r²SCAN+rVV10", "program": "dft", "energy_above_hull_meV_per_atom": 65, "magnetic_order": "none"}, "notes_on_the_results": {"notes": ["The plasma frequency is 4.90 eV along a, 4.87 along c and 4.59 along b, with a root mean square of 4.79. On their own k-mesh, these sums have 0.41 states per eV and atom at the Fermi level.", "The resistivity times λ is 16.9 × 10⁻¹⁶ Ω m² along c, 17.7 along a and 19.9 along b, with a harmonic mean of 18.1."]}, "run_times": {"this_property": ["r²SCAN+rVV10 single point with band energies, 7 runs (9 atoms, 168 k-points): from 12 s (bands at 138 k-points) to 81 s (bands at 902 k-points) on 16 vCPUs, summing to 3.9 min.", "BoltzTraP2, band interpolation and Boltzmann transport, 4 runs (9 atoms, 7 bands): from 8 s (65 irreducible k-points) to 12 s (902 irreducible k-points) on 4 vCPUs (Intel Xeon), summing to 38 s.", "Together these used 65 vCPU-minutes."]}}